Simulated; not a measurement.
{"material": "amorphous SiO₂/largely crystalline HfO₂ with an oxide layer of 75% Ge and 25% Dy", "family": "dipole layers between amorphous silica and largely crystalline hafnia", "design": {"dopant": "Dy", "codopant": "Ge", "share": 75}, "added_cations_1e14_per_cm2": {"Dy": 1.81, "Ge": 5.44}, "method": "Learned potentials made this structure. NEP89 quenched the two films, and PET-MAD relaxed them, and then, with every mass set to 25 u, melted the middle of the stack at 5000 K, held it at 3200 K for 4.5 ps, cooled it to 1400 K in 9 ps and then to 100 K, and relaxed it. r²SCAN in our DFT code at 500 eV (PAW, Γ point, dipole correction) then relaxed it for up to 12 steps, towards 0.12 eV/Å. Atoms tagged 0 stayed where the potentials put them, and those tagged 2 moved as one body. The undoped stacks' and crystalline oxides' values were calculated beforehand in our DFT code, with the same PAW files. A threshold shift is the vacuum step of a blank, which is the same stack with a layer of HfO₂, less this stack's. The learned potential is poor for open 4f shells, so it melted Y in place of Dy, and only the DFT relaxation tells the two apart. There Dy is trivalent, with its 4f electrons held in the core, so their levels are left out of the gap.", "check_against_measurements": "This method missed its check: for six elements, differences between mean shifts were 0.32 V off, where 0.25 was allowed and predicting no change gives 0.44. That supports a large change's direction, and not its size. The other quantities are unchecked. Measured with Dy alone, in other stacks: about −0.25 V from a 1 nm cap, of which an unknown share reached the interface (Van Elshocht et al., Journal of Vacuum Science and Technology B 27, 209, 2009). No measured shift was compared for Ge.", "limits": "There is no silicon channel, gate metal or fixed charge, and the layer was put at the interface by hand. The potentials have no explicit long-range electrostatics. PET-MAD's energies favour large dipoles more than r²SCAN's do, so it probably exaggerates differences between layers. The slab's free faces can set its gap. The melt's height is fixed by an assumed volume for each oxide, which the added thickness mostly repeats.", "note": "This is one small glass. Its step scatters from glass to glass by 0.6 to 1.2 V, depending on the layer, so only the mean of many is a prediction. A state's shares are as our DFT code divides it among the atoms, and another division would give other shares.", "caution": "Some of these results are doubtful; see the notes after them.", "zero_of_the_shifts": "The blank only adds HfO₂ to HfO₂, which should shift nothing, yet its vacuum step lies 0.26 ± 0.05 V from that of the stack with no layer, for an unknown cause. So the zero of these shifts is unsure by about that much, and those from the blank were mostly more negative than the measured ones. This layer's mean shift is negative from the blank and positive from the stack with no layer, so the calculation doesn't show which way it moves a threshold.", "threshold_shift_of_all_cells_V": {"mean": -0.14, "standard_error": 0.072, "cells": 127, "mean_from_the_stack_with_no_layer": 0.128}, "r2SCAN": {"vacuum_step_hafnia_less_silica_eV": -0.682, "slab_gap_eV": 3.534, "highest_filled_state_shares": {"Si": 0.0, "O": 0.95, "Hf": 0.05, "Ge": 0.0, "Dy": 0.0}, "lowest_empty_state_shares": {"Si": 0.03, "O": 0.58, "Hf": 0.04, "Ge": 0.31, "Dy": 0.05}, "threshold_shift_V": -1.41, "largest_force_left_eV_per_angstrom": 1.037, "dopants": {"Dy": {"effective_coordination_number": 5.91, "oxygen_bond_angstrom": 2.321, "share_of_its_oxygens_on_Si": 0.54, "share_of_its_oxygens_on_Hf": 0.46}, "Ge": {"effective_coordination_number": 4.24, "oxygen_bond_angstrom": 1.782, "share_of_its_oxygens_on_Si": 0.23, "share_of_its_oxygens_on_Hf": 0.59}}, "Si_O_Si_bridges": 43, "oxygens_on_one_Si": 10, "O_O_bonds": 0}, "structure_from_the_learned_potentials": {"cell_angstrom": [10.5, 10.5, 29.0], "elements": "Si O Si Si Si O O O O Si O O Si O O O O O Si O O Si O O Si Si O Si O Si O O O O Si O O Si O Si O O O Si Si O Si Si Si O Si O O O Si O O O O O O O O Si O O O O O Si O O O Hf Hf Hf Hf Hf Hf O Hf O Hf O O O O O Hf Hf O O O O Hf O O O Hf O O O O O Hf O O O O Hf Hf Hf Hf O O O O O O O O Hf O Hf O O O Hf O O O O Hf O O O O Hf O Hf O O Hf O Ge O Ge Dy O O O O O O O O Ge Ge O O O Ge O Dy O O Ge", "tags": "11110110001110111110001100100110001001000111100100111100011001000011011112122121111121212221122221111212121121221211221111211221112211222222122211111111111111111111111", "positions_angstrom": [[0.618, 7.687, 11.563], [6.312, 9.504, 12.565], [7.687, 8.834, 11.923], [2.679, 7.928, 9.305], [8.864, 7.868, 6.353], [9.856, 1.917, 11.824], [5.353, 3.818, 12.625], [5.533, 2.681, 6.69], [7.373, 4.471, 6.05], [2.384, 2.802, 8.906], [4.266, 6.976, 15.559], [9.323, 3.955, 10.341], [4.682, 5.109, 11.8], [10.433, 10.126, 8.581], [5.162, 0.284, 10.66], [8.63, 1.203, 9.729], [9.89, 7.584, 10.411], [3.243, 1.641, 9.66], [8.456, 7.452, 9.498], [9.747, 3.645, 5.401], [7.304, 3.575, 8.494], [9.928, 2.061, 5.781], [3.076, 5.172, 11.834], [0.786, 6.395, 12.554], [4.35, 5.27, 8.81], [6.373, 3.944, 7.201], [1.813, 0.804, 13.998], [0.784, 9.171, 7.569], [3.167, 4.187, 8.691], [1.749, 5.115, 12.818], [0.865, 3.864, 12.268], [6.188, 0.344, 5.671], [8.029, 0.079, 7.517], [1.421, 7.861, 8.254], [0.051, 3.176, 11.06], [2.064, 2.247, 7.442], [4.922, 0.519, 8.024], [5.728, 4.756, 13.942], [10.311, 8.581, 6.432], [8.949, 4.845, 6.183], [3.718, 6.763, 8.89], [3.357, 9.4, 9.322], [8.039, 7.737, 13.026], [8.53, 4.517, 9.06], [4.153, 0.316, 9.422], [1.906, 10.106, 6.886], [2.13, 1.106, 6.309], [8.582, 1.046, 11.338], [5.07, 1.144, 6.524], [5.334, 5.141, 7.542], [3.516, 8.428, 15.831], [4.79, 1.076, 13.236], [7.127, 1.468, 11.92], [7.954, 5.925, 9.59], [7.746, 10.481, 5.911], [3.649, 1.097, 5.726], [9.071, 6.394, 5.678], [5.135, 5.109, 10.258], [5.321, 6.127, 13.01], [9.815, 1.931, 7.41], [0.899, 1.515, 5.31], [5.104, 3.713, 19.832], [9.45, 4.824, 7.74], [9.256, 0.728, 8.349], [8.181, 7.773, 7.838], [7.981, 8.925, 5.471], [2.324, 4.757, 14.292], [8.224, 6.929, 16.226], [8.751, 1.072, 5.194], [5.78, 0.53, 12.134], [7.423, 8.341, 10.383], [2.026, 7.702, 10.754], [0.194, 1.078, 18.272], [6.981, 9.097, 23.377], [1.469, 7.513, 18.229], [8.731, 6.513, 22.278], [5.229, 1.261, 22.276], [3.525, 4.981, 19.653], [5.229, 6.51, 22.279], [6.816, 6.008, 18.401], [7.04, 4.534, 19.746], [4.913, 9.324, 15.486], [8.884, 2.268, 18.289], [1.716, 9.03, 19.718], [1.728, 10.392, 23.746], [9.391, 1.954, 16.001], [10.484, 5.104, 21.799], [10.307, 8.664, 18.06], [10.48, 9.1, 23.378], [1.729, 6.511, 22.282], [10.476, 10.354, 21.794], [1.788, 1.06, 20.194], [1.767, 6.311, 19.972], [3.478, 10.349, 21.792], [10.48, 3.847, 23.38], [6.981, 2.374, 21.988], [1.727, 2.698, 23.803], [5.222, 6.222, 20.267], [5.027, 2.21, 18.344], [1.775, 3.774, 19.827], [8.708, 6.175, 20.164], [8.731, 7.948, 23.805], [8.599, 8.908, 19.873], [5.229, 10.39, 23.748], [6.937, 10.1, 19.52], [10.481, 7.63, 21.988], [5.898, 0.307, 17.848], [1.786, 2.782, 16.121], [8.728, 10.39, 23.752], [3.394, 10.134, 19.695], [8.731, 1.262, 22.277], [3.48, 9.097, 23.376], [10.356, 10.086, 19.615], [1.73, 7.951, 23.806], [5.188, 0.954, 20.11], [3.515, 3.768, 17.832], [6.982, 10.347, 21.792], [3.479, 7.623, 21.99], [4.972, 1.745, 16.052], [4.03, 6.365, 18.143], [7.36, 10.255, 15.294], [1.783, 2.295, 18.464], [10.479, 2.382, 21.985], [3.291, 5.261, 16.17], [10.27, 6.189, 18.211], [6.981, 7.624, 21.989], [8.727, 5.14, 23.749], [8.614, 7.387, 18.454], [8.67, 0.961, 20.06], [8.789, 10.021, 11.804], [5.23, 2.698, 23.802], [3.476, 5.097, 21.796], [0.001, 4.909, 19.687], [6.939, 2.616, 18.682], [6.977, 5.098, 21.794], [3.479, 2.374, 21.988], [5.228, 5.139, 23.752], [3.478, 3.846, 23.379], [8.731, 2.698, 23.805], [1.727, 1.263, 22.274], [2.978, 8.738, 17.33], [5.23, 7.949, 23.802], [6.98, 3.846, 23.377], [1.73, 5.141, 23.759], [8.387, 5.202, 15.912], [6.775, 8.409, 18.144], [8.998, 0.184, 15.999], [3.416, 2.198, 14.403], [4.993, 8.825, 19.709], [0.091, 3.55, 17.852], [2.342, 8.657, 14.739], [8.113, 4.068, 17.16], [1.77, 6.278, 16.678], [7.156, 5.238, 14.55], [4.794, 4.219, 15.119], [9.916, 4.622, 15.154], [1.116, 9.744, 14.058], [5.807, 0.216, 16.108], [10.147, 9.724, 15.142], [0.6, 8.985, 12.552], [8.443, 0.215, 17.668], [0.132, 3.301, 16.035], [8.924, 3.638, 19.858], [6.684, 7.747, 14.61], [3.329, 1.028, 18.194], [1.068, 2.928, 9.827], [5.481, 7.272, 18.814]]}, "structure_after_r2SCAN": {"cell_angstrom": [10.5, 10.5, 29.0], "elements": "Si O Si Si Si O O O O Si O O Si O O O O O Si O O Si O O Si Si O Si O Si O O O O Si O O Si O Si O O O Si Si O Si Si Si O Si O O O Si O O O O O O O O Si O O O O O Si O O O Hf Hf Hf Hf Hf Hf O Hf O Hf O O O O O Hf Hf O O O O Hf O O O Hf O O O O O Hf O O O O Hf Hf Hf Hf O O O O O O O O Hf O Hf O O O Hf O O O O Hf O O O O Hf O Hf O O Hf O Ge O Ge Dy O O O O O O O O Ge Ge O O O Ge O Dy O O Ge", "tags": "11110110001110111110001100100110001001000111100100111100011001000011011112122121111121212221122221111212121121221211221111211221112211222222122211111111111111111111111", "positions_angstrom": [[0.528, 7.669, 11.393], [6.158, 9.49, 12.426], [7.55, 8.773, 11.871], [2.685, 7.93, 9.292], [8.864, 7.868, 6.353], [9.826, 1.872, 11.8], [4.846, 3.742, 12.65], [5.533, 2.681, 6.69], [7.373, 4.471, 6.05], [2.384, 2.802, 8.906], [4.148, 7.315, 15.131], [9.317, 3.954, 10.328], [4.521, 5.105, 11.704], [10.433, 10.126, 8.581], [5.119, 0.419, 10.661], [8.614, 1.222, 9.709], [9.837, 7.542, 10.248], [3.213, 1.641, 9.663], [8.376, 7.418, 9.454], [9.747, 3.645, 5.401], [7.304, 3.575, 8.494], [9.928, 2.061, 5.781], [2.933, 5.33, 11.579], [0.629, 6.375, 12.393], [4.35, 5.27, 8.81], [6.373, 3.944, 7.201], [1.826, 0.869, 13.198], [0.784, 9.171, 7.569], [3.167, 4.187, 8.691], [1.656, 5.156, 12.608], [0.899, 3.785, 12.179], [6.188, 0.344, 5.671], [8.029, 0.079, 7.517], [1.421, 7.861, 8.254], [0.02, 3.114, 11.004], [2.064, 2.247, 7.442], [4.922, 0.519, 8.024], [5.755, 4.741, 13.727], [10.311, 8.581, 6.432], [8.949, 4.845, 6.183], [3.718, 6.763, 8.89], [3.375, 9.4, 9.342], [7.808, 7.717, 13.008], [8.519, 4.514, 9.052], [4.132, 0.333, 9.412], [1.906, 10.106, 6.886], [2.13, 1.106, 6.309], [8.545, 1.016, 11.307], [5.07, 1.144, 6.524], [5.334, 5.141, 7.542], [3.309, 8.7, 15.442], [4.951, 1.112, 13.331], [7.119, 1.512, 11.897], [7.882, 5.894, 9.564], [7.746, 10.481, 5.911], [3.649, 1.097, 5.726], [9.071, 6.394, 5.678], [5.128, 5.011, 10.222], [5.355, 6.072, 12.762], [9.815, 1.931, 7.41], [0.899, 1.515, 5.31], [4.803, 3.806, 19.162], [9.45, 4.824, 7.74], [9.256, 0.728, 8.349], [8.181, 7.773, 7.838], [7.981, 8.925, 5.471], [2.383, 4.706, 13.997], [7.98, 6.846, 15.612], [8.751, 1.072, 5.194], [5.807, 0.552, 12.092], [7.334, 8.294, 10.323], [1.996, 7.683, 10.709], [-0.108, 1.141, 17.661], [6.67, 9.106, 22.692], [1.14, 7.601, 17.612], [8.42, 6.522, 21.593], [4.917, 1.271, 21.591], [3.209, 5.042, 19.04], [4.918, 6.52, 21.594], [6.491, 6.108, 17.754], [6.772, 4.596, 19.073], [4.59, 9.64, 15.011], [8.598, 2.358, 17.714], [1.335, 9.096, 19.085], [1.417, 10.401, 23.062], [9.007, 2.097, 15.432], [10.173, 5.114, 21.114], [9.97, 8.712, 17.358], [10.169, 9.109, 22.693], [1.418, 6.521, 21.598], [10.165, 10.363, 21.109], [1.556, 1.091, 19.52], [1.454, 6.352, 19.312], [3.166, 10.358, 21.107], [10.169, 3.857, 22.695], [6.67, 2.384, 21.303], [1.416, 2.707, 23.118], [4.922, 6.303, 19.598], [4.731, 2.32, 17.692], [1.485, 3.811, 19.258], [8.402, 6.182, 19.45], [8.42, 7.958, 23.12], [8.172, 8.914, 19.106], [4.918, 10.399, 23.064], [6.591, 10.203, 18.662], [10.17, 7.639, 21.303], [5.7, 0.583, 16.979], [1.447, 2.476, 15.497], [8.416, 10.4, 23.068], [3.072, 10.149, 18.953], [8.42, 1.271, 21.592], [3.169, 9.107, 22.691], [9.942, 10.104, 18.918], [1.418, 7.961, 23.121], [4.906, 0.974, 19.372], [3.092, 3.925, 17.202], [6.67, 10.357, 21.107], [3.168, 7.633, 21.306], [4.537, 2.152, 15.498], [3.702, 6.506, 17.583], [7.124, 10.453, 14.692], [1.507, 2.322, 17.885], [10.168, 2.391, 21.3], [3.215, 5.55, 15.771], [10.029, 6.249, 17.539], [6.67, 7.634, 21.304], [8.416, 5.149, 23.064], [8.304, 7.375, 17.738], [8.341, 1.0, 19.408], [8.638, 9.981, 11.736], [4.919, 2.707, 23.117], [3.165, 5.106, 21.111], [-0.27, 4.94, 19.022], [6.657, 2.742, 18.026], [6.666, 5.108, 21.109], [3.168, 2.384, 21.304], [4.916, 5.148, 23.067], [3.167, 3.855, 22.694], [8.42, 2.708, 23.12], [1.416, 1.273, 21.589], [2.808, 8.952, 16.969], [4.919, 7.958, 23.118], [6.669, 3.855, 22.692], [1.418, 5.15, 23.074], [8.299, 5.156, 15.266], [6.43, 8.47, 17.157], [8.715, 0.324, 15.442], [3.038, 2.469, 13.873], [4.836, 8.925, 18.991], [-0.105, 3.592, 17.255], [2.088, 8.885, 14.416], [8.006, 4.239, 16.695], [1.623, 6.629, 15.956], [7.357, 4.604, 13.84], [5.023, 4.779, 15.151], [9.922, 4.675, 14.641], [0.971, 9.945, 13.607], [5.452, 0.675, 15.178], [10.007, 10.047, 14.625], [0.425, 9.023, 12.232], [8.211, 0.23, 17.116], [-0.086, 3.25, 15.475], [8.664, 3.664, 19.274], [6.37, 8.102, 14.611], [3.064, 1.108, 17.524], [1.023, 2.88, 9.766], [5.217, 7.364, 18.14]]}, "notes_on_the_results": {"known_limit": "Where our DFT code holds a lanthanide's 4f shell in the core, it uses pslibrary's PAW files with an added f projector. That projector was set by agreement with VASP, so a repeat in VASP isn't wholly independent. "}, "run_times": ["melt and quench of 2 cells with the learned potential PET-MAD, 64 runs (167 atoms): 2,056 to 4,812 s each on 4 vCPUs (AMD EPYC, Intel Xeon).", "r²SCAN relaxation in our DFT code, 127 runs (167 atoms): 103 to 2,742 s each on 16 vCPUs (AMD EPYC, Intel Xeon).", "HSE06 single point in our DFT code, 4 runs (167 atoms): 572 to 2,752 s each on 16 vCPUs (AMD EPYC, Intel Xeon)."]}